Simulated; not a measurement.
{"formula": "Y2CuFeO6", "space_group": "P2_1/c", "property": "magnetic ground state among collinear orders", "method": {"name": "r²SCAN+U (U = 2.5 eV on Fe)", "program": "dft", "known_error": "On oxides and halides with a U in our tests, it told rightly whether a magnet has a net moment or is an antiferromagnet in 158 of 184, missed measured ordered moments by 0.3 μB on average, and gave an order to 10 of 11 that really have none. Its competing phases and elements may have used one too. Put on one zero, their energies agreed within 0.13 meV per atom in nine of ten, but about one magnetic run in fifty ended in another state."}, "notes": ["The moments are spins alone, and a site's is that within a sphere whose radius is about 0.4 of its atom's shortest bond.", "A label such as O1 counts that element's sites, in the structure's order.", "r²SCAN binds monovalent Cu in oxides too weakly against divalent Cu and the metal, by about 0.1 eV for each Cu atom in our test against measurement. So it makes Cu₂O unstable against CuO and Cu, though the real one is stable."], "caution": "Some of these results are doubtful; see the notes after them.", "structure": {"cell": {"a": 5.246, "b": 5.57, "c": 9.153, "beta": 124.63}, "sites": [["Y", "4e", 0.2309, 0.0713, 0.7497], ["Cu", "2a", 0, 0, 0], ["Fe", "2d", 0.5, 0, 0.5], ["O", "4e", 0.1411, 0.1955, 0.4463], ["O", "4e", 0.2523, 0.6984, 0.445], ["O", "4e", 0.3563, 0.0351, 0.25]], "relaxed_in": "r²SCAN+U (U = 2.5 eV on Fe)", "starting_structure": "a calculated one from the Alexandria database"}, "values": {"magnetic_order": "ferrimagnetic", "kind_of_order_is_decided_in_this_method": true, "net_moment_μB_per_formula_unit": 3.0, "magnetisation_T": 0.32, "site_moments_μB": {"Cu": -0.91, "Fe": 3.8, "O1": -0.03, "O2": -0.05, "O3": -0.03}, "list_of_orders": [{"order": "parallel spins on Fe with Cu opposed", "energy_meV_per_magnetic_atom": 0}, {"order": "spins opposed in none of the Fe–Fe pairs at 5.25 Å, half at 5.36 Å and none at 5.57 Å", "energy_meV_per_magnetic_atom": 46}, {"order": "spins opposed in none of the Fe–Fe pairs at 5.25 Å, 1/4 at 5.36 Å and half at 5.57 Å", "energy_meV_per_magnetic_atom": 73}, {"order": "spins opposed in none of the Fe–Fe pairs at 5.25 Å, half at 5.36 Å and all at 5.57 Å", "energy_meV_per_magnetic_atom": 96}, {"order": "spins opposed in all of the Fe–Fe pairs at 5.25 Å, half at 5.36 Å and none at 5.57 Å", "energy_meV_per_magnetic_atom": 97}]}, "ground_state": {"method": "r²SCAN+U", "program": "dft", "energy_above_hull_meV_per_atom": 8}, "notes_on_the_results": {"notes": ["By their coarse meshes of k-points, the list's energies can be several meV off.", "Spins are opposed in all of the Cu–Fe pairs at 3.77 Å and in all at 3.83 Å. The pairs that O bridges at over 140° are Cu–O–Fe at 3.77 Å (145°) and 3.83 Å (146°), all opposed.", "This is the lowest state found from 17 collinear starts. The list's distances and energies, per Cu or Fe atom, are from rougher runs with fewer k-points, on the structure relaxed from parallel spins. With the two compared states relaxed and with the full k-points, the best other state of short period whose large spins aren't parallel (spins opposed in none of the pairs at 5.25 Å, all at 5.36 Å and none at 5.57 Å) lies 98 meV per Cu or Fe atom higher. An order that turns over less often, as with two layers up and two down, lies closer to parallel spins, at +43 meV per Cu or Fe atom with the full k-points, but isn't counted as the best other state. At least one more order whose period is longer than the shortest in its direction lies closer too, and isn't counted either. The list leaves out further states, from +81 up.", "The crystal has moments on Cu, which has no U, and in our tests on such compounds the gap in r²SCAN+U was typically a third of HSE06's."]}}